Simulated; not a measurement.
{"formula": "Ag2CdSiSe3S", "space_group": "Cm", "property": "Seebeck coefficient against doping and temperature", "of": {"carriers": "electrons"}, "method": {"name": "Boltzmann equation at a constant relaxation time, on HSE06's bands with spin–orbit coupling, as our own script fitted them to its levels and r²SCAN's", "program": "The DFT code and BoltzTraP2 26.3.1", "known_error": "In our tests on 16 doped crystals with gaps under 1 eV in r²SCAN, it missed 66 measured coefficients by 20 μV/K in the median, and nine in ten by under 70."}, "notes": ["BoltzTraP2 interpolated the bands from 366 k-points that symmetry leaves distinct, and misses further points near the edges by about 1 meV.", "Each mass is that of one parabolic band with as many electrons and the same conductivity or Seebeck coefficient.", "The values without an axis are for grains of all orientations side by side. In so low a symmetry the axes are the conductivity's principal ones, which are found anew at each doping and temperature.", "While one sign of carrier conducts, the coefficient depends on how the relaxation time changes with energy, and not on its length. The second set of values has scattering in proportion to the density of states, which in doped crystals missed measurements by more, nearly always falling short, and sometimes had the wrong sign.", "The highest power factor is sought among the dopings of 10¹⁷ to 10²¹ per cm³ that give the coefficient the carriers' own sign, and leave the Fermi level within 0.5 eV of the gap.", "Doping only moves the Fermi level in the static crystal's bands, which is crude at 10²¹ per cm³. Phonon drag and polarons are left out, and whether the crystal can be so doped or so heated isn't calculated.", "The remaining notes are on the crystal's structure and ground state.", "r²SCAN+rVV10 puts Cu's and Ag's filled d levels too high, so such a compound's gap is typically 0.6 to 1.1 eV too narrow, and can close."], "caution": "Some of these results are doubtful; see the notes after them.", "structure": {"cell": {"a": 8.05, "b": 8.149, "c": 7.134, "beta": 123.69}, "sites": [["Ag", "4b", 0, 0.2303, 0], ["Cd", "2a", 0.5122, 0, 0.4839], ["Si", "2a", 1.0114, 0, 0.4836], ["Se", "2a", 0.6703, 0, 0.2408], ["Se", "4b", 0.1157, 0.2221, 0.7178], ["S", "2a", 0.1257, 0, 0.2758]], "relaxed_in": "r²SCAN+rVV10", "starting_structure": "a calculated one from the Open Quantum Materials Database"}, "values": {"net_doping_per_cm3": [1e+18, 1e+19, 1e+20, 1e+21], "seebeck_coefficient_microvolt_per_K": {"300 K": [-266, -102, -27, null], "600 K": [-356, -172, -54, null], "900 K": [-412, -222, -80, null]}, "seebeck_coefficient_with_scattering_by_density_of_states_microvolt_per_K": {"300 K": [-218, -66, -8, null], "600 K": [-302, -123, -19, null], "900 K": [-353, -166, -32, null]}, "seebeck_coefficient_by_axis_microvolt_per_K": {"best conducting": {"300 K": [-266, -102, -27, null], "600 K": [-356, -172, -54, null], "900 K": [-412, -222, -80, null]}, "second": {"300 K": [-266, -101, -27, null], "600 K": [-356, -172, -54, null], "900 K": [-411, -221, -80, null]}, "third": {"300 K": [-267, -102, -27, null], "600 K": [-357, -173, -54, null], "900 K": [-413, -223, -81, null]}}, "conductivity_over_relaxation_time_1e18_per_ohm_m_s": {"300 K": [0.16, 1.5, 11, null], "600 K": [0.15, 1.4, 11, null], "900 K": [0.14, 1.4, 11, null]}, "conductivity_over_relaxation_time_by_axis_1e18_per_ohm_m_s": {"best conducting": {"300 K": [0.17, 1.7, 12, null], "600 K": [0.16, 1.6, 12, null], "900 K": [0.15, 1.5, 12, null]}, "second": {"300 K": [0.17, 1.6, 12, null], "600 K": [0.15, 1.5, 11, null], "900 K": [0.14, 1.4, 11, null]}, "third": {"300 K": [0.14, 1.3, 10, null], "600 K": [0.13, 1.3, 10, null], "900 K": [0.12, 1.2, 9.8, null]}}, "undoped_seebeck_coefficient_microvolt_per_K": {"900 K": -593}, "undoped_seebeck_coefficient_with_scattering_by_density_of_states_microvolt_per_K": {"900 K": -839}, "undoped_seebeck_coefficient_by_axis_microvolt_per_K": {"best conducting": {"900 K": -396}, "second": {"900 K": -654}, "third": {"900 K": -796}}, "undoped_conductivity_over_relaxation_time_1e18_per_ohm_m_s": {"900 K": 0.00051}, "undoped_conductivity_over_relaxation_time_by_axis_1e18_per_ohm_m_s": {"best conducting": {"900 K": 0.00058}, "second": {"900 K": 0.00053}, "third": {"900 K": 0.00041}}, "undoped_carriers_of_each_sign_per_cm3": {"900 K": 3100000000000000.0}, "fermi_level_above_the_conduction_band_bottom_eV": {"300 K": [-0.01, 0.09, 0.39, null], "600 K": [-0.08, 0.07, 0.38, null], "900 K": [-0.18, 0.02, 0.36, null]}, "conductivity_mass_in_electron_masses": {"300 K": [0.17, 0.18, 0.25, null], "600 K": [0.19, 0.19, 0.25, null], "900 K": [0.2, 0.21, 0.26, null]}, "seebeck_mass_in_electron_masses": {"300 K": [0.17, 0.17, 0.19, null], "600 K": [0.17, 0.17, 0.2, null], "900 K": [0.18, 0.18, 0.2, null]}, "highest_power_factor_over_relaxation_time_1e10_W_per_m_K2_s": {"300 K": 1.6, "600 K": 4.5, "900 K": 8.0}, "doping_at_that_power_factor_per_cm3": {"300 K": 6e+18, "600 K": 2e+19, "900 K": 3e+19}, "seebeck_coefficient_at_that_power_factor_microvolt_per_K": {"300 K": -131, "600 K": -136, "900 K": -138}, "gap_of_these_bands_eV": 1.51}, "ground_state": {"method": "r²SCAN+rVV10", "program": "dft", "energy_above_hull_meV_per_atom": 43, "magnetic_order": "none"}, "notes_on_the_results": {"notes": ["The bands are r²SCAN's, corrected by a fit to HSE06's own levels at 44 k-points. Near the edges the fit misses a point that is left out of it by about 3 meV, on average.", "The bands have a gap of 1.51 eV, against a gap of 0.93 eV in r²SCAN with spin–orbit coupling.", "Within 0.3 eV of their bottom, the conduction bands have minima at Γ (one valley).", "The undoped values hang on the gap, and the coefficient above all on the assumption that electrons and holes have the same relaxation time. At 900 K they hold only for a perfect crystal, since a real one's defects can outnumber so few carriers. At 900 K the coefficient can be tens of μV/K off, since the sums count no state over 18 kT from the Fermi level. At 300 and 600 K the gap is too wide for the sums to give them.", "A null Seebeck coefficient at one doping is where the Fermi level would lie over 0.5 eV beyond the gap, which wasn't calculated."]}, "run_times": {"this_property": ["r²SCAN single point, 2 runs (8 atoms): 14 s (60 k-points) and 16 s (200 k-points) on 4 vCPUs.", "r²SCAN single point with band energies, 2 runs (8 atoms, 128 k-points): 15 s (bands at 10 k-points) and 46 s (bands at 173 k-points) on 4 vCPUs (Intel Xeon).", "r²SCAN+SOC single point with band energies, 8 runs (8 atoms, 100 k-points): from 19 s (bands at 8 k-points) to 46 s (bands at 82 k-points) on 16 vCPUs (AMD EPYC), summing to 4.1 min.", "Gaussian-process model of a hybrid's correction to the bands, 3 runs: 2 s each on 4 vCPUs (AMD EPYC), summing to 6 s.", "HSE06+SOC single point with band energies, 2 runs (8 atoms, 16 k-points, light settings): 3.5 min (bands at 16 k-points) and 3.5 min (bands at 20 k-points) on 16 vCPUs (AMD EPYC).", "BoltzTraP2, band interpolation and Boltzmann transport (8 atoms, 8 bands, 366 irreducible k-points): 20 s on 4 vCPUs (AMD EPYC).", "BoltzTraP2, band interpolation and search for valleys (8 atoms, 8 bands, 366 irreducible k-points): 18 s on 4 vCPUs (AMD EPYC).", "Together these used 3.1 vCPU-hours."]}}